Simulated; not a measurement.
{"formula": "ZrRuPt2", "space_group": "P4/mmm", "property": "relaxed structure and formation energy", "method": {"name": "r²SCAN", "program": "our DFT code", "known_error": "On alloys and other crystals with few anions or none in our tests, it missed measured formation enthalpies by 0.05 eV per atom and volumes by 1.5% on average. Its competing phases and elements may have used any of our builds. Put on one zero, their energies agreed within 0.13 meV per atom in nine of ten, but about one magnetic run in fifty ended in another state."}, "notes": ["A learned potential took the relaxation's first steps, and DFT finished it. No distortion of lower symmetry was looked for, except any that an order of spins or orbitals brings, so the crystal may be unstable against one.", "The values with spin–orbit coupling rest on a further run, with no atom moved. All the others leave it out. In our tests on six compounds, our DFT code and VASP differed by 0.01 eV per atom on average in the coupling's effect on the formation energy.", "The hull is built from a list of measured and predicted phases of these elements, in the same method. Most of those were relaxed by a learned potential and then loosely by DFT, which in a few left the potential's cell as it was.", "In our tests the cohesive energies of 22 transition metals missed by 0.4 eV per atom on average, and a compound carries its elements' errors in proportion.", "The states at the Fermi level are averaged over about 0.1 eV.", "The formation energy is relative to ω-Zr (lower in r²SCAN than its usual form), hcp Ru and fcc Pt.", "Our list of phases has no other structure of this formula, so none was compared."], "values": {"formation_energy_eV_per_atom": -0.838, "energy_above_hull_meV_per_atom": 27, "cohesive_energy_eV_per_atom": 6.68, "band_gap_eV": 0.0, "states_at_fermi_level_per_eV_per_atom": 0.62, "unenhanced_sommerfeld_coefficient_mJ_per_K2_per_mol_of_atoms": 1.46, "density_g_per_cm3": 15.31, "volume_Å3_per_atom": 15.79, "magnetic_order": "none", "formation_energy_with_spin_orbit_eV_per_atom": -0.828, "band_gap_with_spin_orbit_eV": 0.0, "states_at_fermi_level_with_spin_orbit_per_eV_per_atom": 0.6, "dimensions_of_bonding": 3, "is_polar": false, "nearest_neighbours_Å": {"Pt–Pt": 2.78, "Zr–Ru": 2.78}, "neighbours": {"Zr": "4 Ru at 2.78 Å and 8 Pt at 2.84 Å [cuboctahedron]", "Ru": "4 Zr at 2.78 Å and 8 Pt at 2.84 Å [cuboctahedron]", "Pt": "4 Pt at 2.78 Å, 4 Zr at 2.84 Å and 4 Ru at 2.84 Å [cuboctahedron]"}, "shortest_distances_of_other_pairs_Å": {"Zr–Zr": 3.93, "Ru–Ru": 3.93}, "lowest_mixture_of_other_formulas": [{"formula": "ZrPt3", "space_group": "P6_3/mmc", "share_of_atoms": 0.667, "formation_energy_eV_per_atom": -1.119, "structure_is_from": "the Materials Project"}, {"formula": "ZrRu", "space_group": "Pm-3m", "share_of_atoms": 0.167, "formation_energy_eV_per_atom": -0.72, "structure_is_from": "the Materials Project"}, {"formula": "Ru", "share_of_atoms": 0.167}], "energy_above_that_mixture_meV_per_atom": 27}, "structure": {"cell": {"a": 3.926, "c": 4.097}, "sites": [["Zr", "1a", 0, 0, 0], ["Ru", "1c", 0.5, 0.5, 0], ["Pt", "2e", 0, 0.5, 0.5]], "relaxed_in": "r²SCAN", "before_relaxation": {"source": "a calculated one from the Alexandria database", "space_group": "P4/mmm", "cell": {"a": 3.961, "c": 4.123}, "sites": [["Zr", "1a", 0, 0, 0], ["Ru", "1c", 0.5, 0.5, 0], ["Pt", "2e", 0, 0.5, 0.5]]}}, "notes_on_the_results": {"notes": ["No lower state came from starting with parallel or opposed spins."]}, "run_times": {"relaxation_and_ground_state": ["The learned potential PET-MAD, first guess at the structure, which DFT may not use (4 atoms): 10 s on 4 vCPUs (AMD EPYC).", "Our DFT code, r²SCAN single point, 11 runs: from 5 s (4 atoms, 490 k-points, light settings) to 16 s (8 atoms, 250 k-points, spin-polarised, light settings) on 4 vCPUs (AMD EPYC), summing to 96 s.", "Our DFT code, r²SCAN relaxation (4 atoms, 588 k-points, 4 steps): 18 s on 4 vCPUs (Intel Xeon).", "Our DFT code, r²SCAN relaxation (4 atoms, 3,168 k-points, 5 steps): 13 s on 16 vCPUs (AMD EPYC).", "Our DFT code, r²SCAN single point with band energies (4 atoms, 686 k-points, bands at 307 k-points): 9 s on 4 vCPUs (AMD EPYC).", "Our DFT code, r²SCAN single point with density of states (4 atoms, 2,662 k-points): 15 s on 4 vCPUs (AMD EPYC).", "Our DFT code, r²SCAN+SOC single point with density of states (4 atoms, 2,662 k-points): 18 s on 16 vCPUs (AMD EPYC).", "Together these used 18 vCPU-minutes."]}}